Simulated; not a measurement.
{"formula": "Zr3TiSe8", "space_group": "R-3m", "property": "Bader charges", "method": {"name": "r²SCAN+rVV10, with Bader's analysis of the density", "program": "our DFT code", "known_error": "In our tests on over 100 crystals, our DFT code's and VASP's mean charges of an element differed by 0.01 e in the median, and by about 0.3 e at most, in perchlorates, where our DFT code's match a calculation with all the electrons."}, "notes": ["A Bader charge is not an oxidation state: in a salt it's usually smaller, and in an alloy it also counts how the atoms share the space.", "Our own script averages the atoms' charges, and gives any maximum of the density on a bond between two like atoms of a non-metal or metalloid to those atoms."], "caution": "The crystal's structure or ground state is in some doubt; see the notes after the results.", "values": {"mean_charges_e": {"Zr": 2.02, "Ti": 1.75, "Se": -0.98}, "mean_basin_volumes_Å3": {"Zr": 13.2, "Ti": 9.8, "Se": 32.1}}, "structure": {"cell": {"a": 7.473, "c": 18.978}, "sites": [["Zr", "9d", 0.5, 0, 0.5], ["Ti", "3b", 0, 0, 0.5], ["Se", "6c", 0, 0, 0.2503], ["Se", "18h", 0.1606, 0.8394, 0.5813]], "relaxed_in": "r²SCAN+rVV10", "starting_structure": "a calculated one from the Alexandria database"}, "ground_state": {"method": "r²SCAN+rVV10", "program": "our DFT code", "energy_above_hull_meV_per_atom": 25, "magnetic_order": "none"}, "notes_on_the_results": {"notes": ["The remaining notes are on the crystal's structure and ground state.", "The crystal's relaxation began in space group C2/m with 12 atoms in the primitive cell, and ended within 0.03 Å of the higher symmetry of space group R-3m.", "In r²SCAN+rVV10, a gap as narrow as this crystal's is often half the real one, or less."]}, "run_times": {"this_property": ["Our DFT code, r²SCAN+rVV10 single point with Bader charges (12 atoms, 5×5×5 k-mesh): 18 s on 16 vCPUs (AMD EPYC)."]}}